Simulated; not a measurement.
{"formula": "RbCuZrSe3", "space_group": "Cmcm", "property": "relaxed structure and ground state", "method": {"name": "vdW-DF-cx", "program": "VASP 6.6.1", "in_general": "The crystal is relaxed with density functional theory in VASP, a plane-wave PAW code, using vdW-DF-cx, a nonlocal van der Waals functional, with spin. DFT starts from a learned potential's guess (PET-MAD or PET-OMat) where that lies near the starting structure, and from the starting structure too where the guess goes far. A few collinear magnetic orders are tried wherever a moment survives, and the relaxation keeps the starting symmetry unless such an order lowers it. All this is at 0 K, for perfectly ordered crystals, without zero-point energy, spin–orbit coupling or a Hubbard U. VASP gives the energies, forces and stresses, and our own optimiser moves the atoms and the cell, with the stress corrected for the finite cutoff."}, "structure": {"cell": {"a": 3.869, "b": 15.084, "c": 10.119}, "sites": [["Rb", "4c", 0, 0.2526, 0.25], ["Cu", "4c", 0, 0.5336, 0.25], ["Zr", "4a", 0, 0, 0], ["Se", "4c", 0, 0.9352, 0.25], ["Se", "8f", 0, 0.3787, 0.551]], "relaxed_in": "vdW-DF-cx", "starting_structure": "a calculated one from the Alexandria database", "before_relaxation": {"space_group": "Cmcm", "cell": {"a": 3.933, "b": 15.591, "c": 10.269}, "sites": [["Rb", "4c", 0, 0.2526, 0.25], ["Cu", "4c", 0, 0.5312, 0.25], ["Zr", "4a", 0, 0, 0], ["Se", "4c", 0, 0.9361, 0.25], ["Se", "8f", 0, 0.3829, 0.5531]]}}, "values": {"volume_Å3_per_atom": 24.61, "density_g_per_cm3": 5.37, "formation_energy_eV_per_atom": -1.154, "band_gap_eV": 0.21, "least_direct_gap_eV": 0.21, "magnetic_order": "none"}, "notes_on_the_results": {"notes": ["Relaxed RbCuZrSe₃: space group Cmcm, 12 atoms in the primitive cell, 24.61 Å³ per atom, 5.37 g/cm³", "Neighbours: Rb has 8 Se (2 at 3.37, 4 at 3.42 and 2 at 3.59 Å). Cu has 4 Se (2 at 2.41 and 2 at 2.44 Å) and 4 Zr at 3.22 Å [CuSe₄ tetrahedron, angles 105 to 113°]. Zr has 6 Se at 2.71 Å and 4 Cu at 3.22 Å [ZrSe₆ octahedron, angles 86 to 94°]. Se1 has 2 Cu at 2.44 Å (105° apart), 2 Zr at 2.71 Å and 2 Rb at 3.37 Å. Se2 has 1 Cu at 2.41 Å, 2 Zr at 2.71 Å and 3 Rb (2 at 3.42 and 1 at 3.59 Å). The shortest Rb–Cu distance is 3.83 Å, Rb–Rb 3.87 Å, Cu–Cu 3.87 Å and Zr–Zr 3.87 Å.", "Formation energy: −1.154 eV per atom, from bcc Rb (space group Im-3m), fcc Cu (space group Fm-3m), hcp Zr (space group P6_3/mmc) and trigonal Se (space group P3_121).", "Magnetism: no moments survive from a start with parallel spins.", "Band gap (vdW-DF-cx): 0.21 eV, direct, at Γ."]}, "run_times": {"this_calculation": ["The learned potential PET-MAD, first guess at the structure, which DFT may not use (12 atoms): 10 s on 4 vCPUs (Intel Xeon).", "VASP, vdW-DF-cx single point, 2 runs (12 atoms): 78 s (20 k-points, spin-polarised, light settings) and 3.1 min (80 k-points) on 16 vCPUs (AMD EPYC).", "The learned potential PET-OMat, finite-difference Hessian to precondition DFT's relaxation (12 atoms): 8 s on 4 vCPUs (Intel Xeon).", "VASP, vdW-DF-cx relaxation (12 atoms, 48 k-points, 3 steps): 4.9 min on 16 vCPUs (AMD EPYC).", "VASP, vdW-DF-cx single point with band energies (12 atoms, 80 k-points, bands at 107 k-points): 3.2 min on 16 vCPUs (AMD EPYC).", "Together these used 3.4 vCPU-hours."]}}